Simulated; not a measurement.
{"formula": "Y2FeRhGa4", "space_group": "Amm2", "property": "relaxed structure and formation energy", "method": {"name": "r²SCAN", "program": "dft", "known_error": "On magnetic metals in our tests, it missed measured formation enthalpies by 0.08 eV per atom and volumes by 2% on average. Its competing phases and elements may have used any of our builds. Put on one zero, their energies agreed within 0.13 meV per atom in nine of ten, but about one magnetic run in fifty ended in another state."}, "notes": ["A learned potential took the relaxation's first steps, and DFT finished it. No distortion of lower symmetry was looked for, except any that an order of spins or orbitals brings, so the crystal may be unstable against one.", "The hull is built from a list of measured and predicted phases of these elements, in the same method. Most of those were relaxed by a learned potential and then loosely by DFT, which in a few left the potential's cell as it was.", "In our tests the cohesive energies of 22 transition metals missed by 0.4 eV per atom on average, and a compound carries its elements' errors in proportion.", "The states at the Fermi level are averaged over about 0.1 eV.", "A label such as Y1 counts that element's sites, in the structure's order.", "Our list of phases has no other structure of this formula, so none was compared.", "r²SCAN puts the magnetic metals Cr, Fe and Co too low in energy beside many of their compounds, so one that has been made can seem unstable, most of all where that element is among its competing phases. In our tests, the formation energies of CoSb, Co₂P, Zr₂Co, HfCo₂, FeGe, FeSi and Cr₃Si lay about 0.1 to 0.2 eV per atom above measured ones, but those of Pt's alloys with Cr or Fe (CrPt₃, FePt, FePt₃ and Fe₃Pt) lay about as far below.", "r²SCAN can give a metal moments that are too large, or that the real one lacks, and can choose the wrong order."], "caution": "Some of these results are doubtful; see the notes after them.", "structure": {"cell": {"a": 6.491, "b": 4.318, "c": 10.246}, "sites": [["Y", "2a", 0, 0, 0], ["Y", "2b", 0.5, 0, 0.1616], ["Fe", "2a", 0, 0, 0.2889], ["Rh", "2b", 0.5, 0, 0.8767], ["Ga", "4c", 0.1926, 0, 0.7124], ["Ga", "4c", 0.3038, 0, 0.4474]], "relaxed_in": "r²SCAN", "before_relaxation": {"source": "a calculated one from the Open Quantum Materials Database", "space_group": "Amm2", "cell": {"a": 6.711, "b": 4.225, "c": 10.196}, "sites": [["Y", "2a", 0, 0, 0], ["Y", "2b", 0.5, 0, 0.1529], ["Fe", "2a", 0, 0, 0.2844], ["Rh", "2b", 0.5, 0, 0.8694], ["Ga", "4c", 0.1906, 0, 0.7129], ["Ga", "4c", 0.2995, 0, 0.4368]]}}, "values": {"formation_energy_eV_per_atom": -0.636, "energy_above_hull_meV_per_atom": 91, "cohesive_energy_eV_per_atom": 4.35, "band_gap_eV": 0.0, "states_at_fermi_level_per_eV_per_atom": 0.43, "unenhanced_sommerfeld_coefficient_mJ_per_K2_per_mol_of_atoms": 1.01, "density_g_per_cm3": 7.12, "volume_Å3_per_atom": 17.95, "magnetic_order": "antiferromagnetic", "kind_of_order_is_decided_in_this_method": true, "net_moment_μB_per_formula_unit": 0.0, "dimensions_of_bonding": 3, "is_polar": true, "nearest_neighbours_Å": {"Ga–Ga": 2.5, "Fe–Ga": 2.56, "Rh–Ga": 2.61, "Y–Rh": 2.92, "Y–Fe": 2.96}, "neighbours": {"Y1": "3 Fe (1 at 2.96 and 2 at 3.06 Å), 10 Ga (4 at 2.97, 2 at 3.20 and 4 at 3.31 Å), 2 Rh at 3.48 Å and 2 Y at 3.64 Å", "Y2": "3 Rh (1 at 2.92 and 2 at 3.08 Å), 10 Ga (4 at 2.99, 2 at 3.19 and 4 at 3.33 Å), 2 Fe at 3.50 Å and 2 Y at 3.64 Å", "Fe": "6 Ga (2 at 2.56 and 4 at 2.61 Å) and 3 Y (1 at 2.96 and 2 at 3.06 Å)", "Rh": "6 Ga at 2.61 Å and 3 Y (1 at 2.92 and 2 at 3.08 Å)", "Ga1": "2 Ga at 2.50 and 2.81 Å, 1 Rh at 2.61 Å, 2 Fe at 2.61 Å and 5 Y (2 at 2.99, 1 at 3.20 and 2 at 3.31 Å)", "Ga2": "2 Ga at 2.55 and 2.81 Å, 1 Fe at 2.56 Å, 2 Rh at 2.61 Å and 5 Y (2 at 2.97, 1 at 3.19 and 2 at 3.33 Å) [2 more Ga at 3.31 Å]"}, "lowest_mixture_of_other_formulas": [{"formula": "Y2Rh3Ga5", "space_group": "Ibam", "share_of_atoms": 0.312, "formation_energy_eV_per_atom": -0.876, "structure_is_from": "OQMD"}, {"formula": "Y3RhGa5", "space_group": "P-62m", "share_of_atoms": 0.281, "formation_energy_eV_per_atom": -0.841, "structure_is_by_analogy": true}, {"formula": "YGa2", "space_group": "P6/mmm", "share_of_atoms": 0.281, "formation_energy_eV_per_atom": -0.773, "structure_is_from": "the Materials Project"}, {"formula": "Fe", "share_of_atoms": 0.125}], "energy_above_that_mixture_meV_per_atom": 91}, "notes_on_the_results": {"notes": ["The formation energy is relative to hcp Y (ferromagnetic in r²SCAN, unlike the real metal; the moments lower that metal by about 40 meV per Y atom), ferromagnetic bcc Fe, fcc Rh and α-Ga.", "Against the structure on which the magnetic orders were first compared, the lowest one's relaxation strains the crystal by up to 1.8%."]}, "run_times": {"relaxation_and_ground_state": ["The learned potential PET-OMat, first guess at the structure, which DFT may not use (8 atoms): 10 s on 4 vCPUs (AMD EPYC).", "r²SCAN single point, 5 runs (8 atoms): from 14 s (72 k-points, spin-polarised) to 33 s (288 k-points, spin-polarised, light settings) on 4 vCPUs (AMD EPYC), summing to 2.0 min.", "r²SCAN single point, 9 runs (spin-polarised): from 17 s (16 atoms, 160 k-points, light settings) to 45 s (16 atoms, 320 k-points) on 16 vCPUs (AMD EPYC), summing to 4.5 min.", "r²SCAN relaxation, 4 runs (spin-polarised): from 27 s (8 atoms, 300 k-points, 6 steps) to 69 s (16 atoms, 150 k-points, 8 steps) on 16 vCPUs (AMD EPYC), summing to 3.2 min.", "r²SCAN single point with band energies (16 atoms, 320 k-points, bands at 249 k-points, spin-polarised): 95 s on 16 vCPUs (AMD EPYC).", "Together these used 2.6 vCPU-hours."]}}